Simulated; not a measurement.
{"formula": "Ba3Mg2Bi4", "space_group": "C2/m", "property": "orbital make-up of the electronic states", "method": {"name": "r²SCAN+rVV10, with Löwdin's projections of the states", "program": "our DFT code", "known_error": "In our tests on 61 crystals, our DFT code and VASP agreed within 0.05 eV on a centre and 1 point on a share nine times in ten, but another choice of orbitals often changes a share by 10 to 60% of itself, and typically moves a centre by 0.1 eV, or by 0.3 for an early metal's d and 0.7 for a metal's p."}, "notes": ["Our DFT code projects the states on free atoms' orbitals, made orthogonal by Löwdin's method, and our own script averages over energy, so counts and shares are approximate.", "A shell's centre is the mean energy of the middle 80% of its filled states, over all its element's atoms, and its marks are the means around their 10% and 90% points. Its count includes its share of the bonds, so a formally empty shell has one too.", "Energies are from the valence-band top, and states are counted down to −17 eV. A shell may have gaps between its marks, so its centre is a mean and needn't be a level. Weight in a distant band can pull a mark far out, and the centre too.", "The shares of the highest filled and the lowest empty state are means over any states that are degenerate with them. Those within 0.3 eV can differ, since a flatter band nearby can outweigh that state.", "The rest of the states lies in shells that aren't named, such as most elements' outer s, or in no orbital, as between the atoms. Most metals' empty p shells aren't projected on, so their neighbours' counts and shares take in part of that weight.", "The empty d shell of Ba is projected on for the shares, and not for the counts.", "The d shell of Ba is wide enough to take in part of the neighbours' states, so its weight in the filled states can be too high.", "These states are calculated without spin–orbit coupling, which would split Ba 5p and Bi 6p, and could mix or swap the make-up of the band edges.", "The remaining notes are on the crystal's structure and ground state.", "Without spin–orbit coupling, the gap in r²SCAN+rVV10 of a compound of Pb, Bi or Po can be far wider than the real one, as it is in PbTe and Bi₂Te₃.", "With spin–orbit coupling a gap in r²SCAN+rVV10 is usually too narrow, so it needn't be nearer the real one than the gap without.", "r²SCAN+rVV10 can choose the wrong magnetic order, or give one to a crystal that really has none."], "caution": "The crystal's structure or ground state is in some doubt; see the notes after the results.", "structure": {"cell": {"a": 14.536, "b": 4.835, "c": 10.344, "beta": 117.05}, "sites": [["Ba", "2a", 0, 0, 0], ["Ba", "4i", 0.38, 0, 0.3052], ["Mg", "4i", 0.3062, 0, 0.6411], ["Bi", "4i", 0.0929, 0, 0.3943], ["Bi", "4i", 0.3027, 0, 0.9279]], "relaxed_in": "r²SCAN+rVV10", "starting_structure": "a calculated one from the Alexandria database"}, "values": {"filled_shells": {"Ba 5p": {"electrons_per_atom": 6.0, "centre_eV": -13.96, "lower_mark_eV": -14.2, "upper_mark_eV": -13.6}, "Bi 6s": {"electrons_per_atom": 1.9, "centre_eV": -10.44, "lower_mark_eV": -11.1, "upper_mark_eV": -8.9}, "Bi 6p": {"electrons_per_atom": 4.6, "centre_eV": -1.89, "lower_mark_eV": -3.5, "upper_mark_eV": -0.6}}, "shares_within_0.3_eV_of_the_valence_band_top_percent": {"Bi 6p": 69, "Ba 5d": 22, "Bi 6s": 3, "the rest": 6}, "shares_within_0.3_eV_of_the_conduction_band_bottom_percent": {"Bi 6p": 65, "Ba 5d": 21, "Bi 6s": 3, "the rest": 11}, "shares_of_the_highest_filled_state_percent": {"Bi 6p": 78, "Ba 5d": 12, "Bi 6s": 4, "the rest": 6}, "shares_of_the_lowest_empty_state_percent": {"Bi 6p": 64, "Ba 5d": 21, "Bi 6s": 5, "the rest": 10}}, "ground_state": {"method": "r²SCAN+rVV10", "program": "our DFT code", "energy_above_hull_meV_per_atom": 68, "magnetic_order": "antiferromagnetic"}, "notes_on_the_results": {"notes": ["The highest energy at which Ba 5p holds most of the states is −13.68 eV, and the next band begins 2.35 eV above that.", "The remaining notes are on the crystal's structure and ground state.", "Another structure of this formula, one from OQMD in space group C2/m too but with its atoms arranged differently, lies 63 meV per atom below the crystal.", "Spin–orbit coupling takes the ground state's largest spin moment from 0.22 to 0.13 μB."]}, "run_times": {"this_property": ["Our DFT code, r²SCAN+rVV10 single point with density of states, 2 runs (18 atoms, 54 k-points, 360-point k-mesh for the density of states, spin-polarised): 85 s to 1.8 min each on 16 vCPUs (AMD EPYC).", "Of these, the runs added for the analysis of the shells (methods run: r²SCAN+rVV10) used 28 vCPU-minutes.", "Of these, the runs added for the analysis of the band edges (methods run: r²SCAN+rVV10) used 23 vCPU-minutes.", "A calculation may also rest on runs that weren't added for it."]}}